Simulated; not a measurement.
{"formula": "MgZrNi4", "space_group": "F-43m", "property": "relaxed structure and formation energy", "method": {"name": "r²SCAN", "program": "dft", "known_error": "On alloys and other crystals with few anions or none in our tests, it missed measured formation enthalpies by 0.05 eV per atom and volumes by 1.5% on average. Its competing phases and elements may have used one too. Put on one zero, their energies agreed within 0.13 meV per atom in nine of ten, but about one magnetic run in fifty ended in another state."}, "notes": ["A learned potential took the relaxation's first steps, and DFT finished it. No distortion of lower symmetry was looked for, except any that an order of spins or orbitals brings, so the crystal may be unstable against one.", "The hull is built from a list of measured and predicted phases of these elements, in the same method. Most of those were relaxed by a learned potential and then loosely by DFT, which in a few left the potential's cell as it was.", "In our tests the cohesive energies of 22 transition metals missed by 0.4 eV per atom on average, and a compound carries its elements' errors in proportion.", "The states at the Fermi level are averaged over about 0.1 eV.", "The formation energy is relative to hcp Mg, ω-Zr (lower in r²SCAN than its usual form) and ferromagnetic fcc Ni.", "Our list of phases has no other structure of this formula, so none was compared."], "values": {"formation_energy_eV_per_atom": -0.383, "energy_above_hull_meV_per_atom": 0, "cohesive_energy_eV_per_atom": 4.72, "band_gap_eV": 0.0, "states_at_fermi_level_per_eV_per_atom": 0.49, "unenhanced_sommerfeld_coefficient_mJ_per_K2_per_mol_of_atoms": 1.15, "density_g_per_cm3": 7.39, "volume_Å3_per_atom": 13.12, "magnetic_order": "none", "dimensions_of_bonding": 3, "is_polar": false, "nearest_neighbours_Å": {"Ni–Ni": 2.39, "Mg–Ni": 2.82, "Zr–Ni": 2.82}, "neighbours": {"Mg": "12 Ni at 2.82 Å and 4 Zr at 2.95 Å", "Zr": "12 Ni at 2.82 Å and 4 Mg at 2.95 Å", "Ni": "6 Ni (3 at 2.39 and 3 at 2.42 Å), 3 Mg at 2.82 Å and 3 Zr at 2.82 Å [icosahedron]"}, "lowest_mixture_of_other_formulas": [{"formula": "ZrNi3", "space_group": "P6_3/mmc", "share_of_atoms": 0.571, "formation_energy_eV_per_atom": -0.441, "structure_is_from": "the Materials Project"}, {"formula": "Mg3ZrNi8", "space_group": "R3m", "share_of_atoms": 0.286, "formation_energy_eV_per_atom": -0.271, "structure_is_from": "Alexandria"}, {"formula": "Mg2Ni", "space_group": "P6_222", "share_of_atoms": 0.143, "formation_energy_eV_per_atom": -0.123, "structure_is_from": "the Materials Project"}], "energy_above_that_mixture_meV_per_atom": -36}, "structure": {"cell": {"a": 6.803}, "sites": [["Mg", "4a", 0, 0, 0], ["Zr", "4c", 0.25, 0.25, 0.25], ["Ni", "16e", 0.6258, 0.6258, 0.6258]], "relaxed_in": "r²SCAN", "before_relaxation": {"source": "a calculated one, made by putting other elements into a structure from the Materials Project or the Crystallography Open Database and relaxing it with the learned potential PET-OMat", "space_group": "F-43m", "cell": {"a": 6.847}, "sites": [["Mg", "4a", 0, 0, 0], ["Zr", "4c", 0.25, 0.25, 0.25], ["Ni", "16e", 0.6258, 0.6258, 0.6258]]}}, "notes_on_the_results": {"notes": ["The relaxed crystal is itself among the listed phases, one built by analogy with a form of ZrNi₄Zn.", "No lower state came from starting with parallel or opposed spins."]}, "run_times": {"relaxation_and_ground_state": ["The learned potential PET-OMat, first guess at the structure, which DFT may not use (6 atoms): 7 s on 4 vCPUs (Intel Xeon).", "r²SCAN single point, 12 runs: from 9 s (6 atoms, 432 k-points, light settings) to 50 s (12 atoms, 216 k-points, spin-polarised, light settings) on 4 vCPUs (AMD EPYC), summing to 4.2 min.", "r²SCAN relaxation (6 atoms, 8×8×8 k-mesh, 5 steps): 14 s on 4 vCPUs (AMD EPYC).", "r²SCAN single point with band energies (6 atoms, 8×8×8 k-mesh, bands at 108 k-points): 20 s on 4 vCPUs (AMD EPYC).", "Together these used 19 vCPU-minutes."]}}